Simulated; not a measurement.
{"formula": "Sr2CaGeO", "space_group": "P4/mmm", "property": "relaxed structure and formation energy", "method": {"name": "r²SCAN", "program": "dft", "known_error": "On compounds other than oxides and halides in our tests, it missed measured formation enthalpies by 0.06 eV per atom and volumes by 1.6% on average. Its competing phases and elements may have used any of our builds. Put on one zero, their energies agreed within 0.13 meV per atom in nine of ten, but about one magnetic run in fifty ended in another state."}, "notes": ["A learned potential took the relaxation's first steps, and DFT finished it. No distortion of lower symmetry was looked for, except any that an order of spins or orbitals brings, so the crystal may be unstable against one.", "The hull is built from a list of measured and predicted phases of these elements, in the same method. Most of those were relaxed by a learned potential and then loosely by DFT, which in a few left the potential's cell as it was.", "The formation energy is relative to fcc Sr (ferromagnetic in r²SCAN, unlike the real metal; the moments lower that metal by about 8 meV per Sr atom), fcc Ca, diamond Ge and O₂ molecules.", "Our list of phases has no other structure of this formula, so none was compared."], "caution": "Some of these results are doubtful; see the notes after them.", "structure": {"cell": {"a": 5.016, "c": 4.789}, "sites": [["Sr", "2e", 0, 0.5, 0.5], ["Ca", "1a", 0, 0, 0], ["Ge", "1c", 0.5, 0.5, 0], ["O", "1b", 0, 0, 0.5]], "relaxed_in": "r²SCAN", "before_relaxation": {"source": "a calculated one from the Alexandria database", "space_group": "P4/mmm", "cell": {"a": 5.063, "c": 4.814}, "sites": [["Sr", "2e", 0, 0.5, 0.5], ["Ca", "1a", 0, 0, 0], ["Ge", "1c", 0.5, 0.5, 0], ["O", "1b", 0, 0, 0.5]]}}, "values": {"formation_energy_eV_per_atom": -1.612, "energy_above_hull_meV_per_atom": 65, "cohesive_energy_eV_per_atom": 4.09, "band_gap_eV": 0.0, "states_at_fermi_level_per_eV_per_atom": 0.009, "unenhanced_sommerfeld_coefficient_mJ_per_K2_per_mol_of_atoms": 0.02, "density_g_per_cm3": 4.19, "volume_Å3_per_atom": 24.1, "magnetic_order": "none", "dimensions_of_bonding": 3, "is_polar": false, "nearest_neighbours_Å": {"Ca–O": 2.39, "Sr–O": 2.51, "Sr–Ge": 3.47}, "neighbours": {"Sr": "2 O at 2.51 Å (180° apart), 4 Ca at 3.47 Å and 4 Ge at 3.47 Å", "Ca": "2 O at 2.39 Å (180° apart), 8 Sr at 3.47 Å and 4 Ge at 3.55 Å", "Ge": "8 Sr at 3.47 Å and 4 Ca at 3.55 Å [cuboctahedron]", "O": "2 Ca at 2.39 Å and 4 Sr at 2.51 Å [OCa₂Sr₄ octahedron]"}, "shortest_distances_of_other_pairs_Å": {"Sr–Sr": 3.55}, "lowest_mixture_of_other_formulas": [{"formula": "Sr2Ge", "space_group": "Pnma", "share_of_atoms": 0.6, "formation_energy_eV_per_atom": -0.649, "structure_is_from": "the Materials Project"}, {"formula": "CaO", "space_group": "Fm-3m", "share_of_atoms": 0.4, "formation_energy_eV_per_atom": -3.219, "structure_is_from": "the Materials Project"}], "energy_above_that_mixture_meV_per_atom": 65}, "notes_on_the_results": {"notes": ["The states at the Fermi level are averaged over about 0.1 eV. The mesh of k-points doesn't resolve so few, so they and the Sommerfeld coefficient are only rough.", "No moments survive from a start with parallel spins.", "It has no gap, as the valence and conduction bands overlap, by at least 0.07 eV.", "Its bands, in r²SCAN, touch or overlap only slightly, and that functional can close a real gap."]}, "run_times": {"relaxation_and_ground_state": ["The learned potential PET-MAD, first guess at the structure, which DFT may not use (5 atoms): 14 s on 4 vCPUs (Intel Xeon).", "r²SCAN single point, 4 runs (5 atoms): from 6 s (96 k-points, light settings) to 8 s (96 k-points, spin-polarised, light settings) on 4 vCPUs (AMD EPYC), summing to 30 s.", "r²SCAN relaxation (5 atoms, 150 k-points, 5 steps): 13 s on 4 vCPUs (AMD EPYC).", "r²SCAN single point with band energies, 4 runs (5 atoms, 180 k-points): from 7 s (bands at 11 k-points) to 11 s (bands at 113 k-points) on 4 vCPUs (AMD EPYC), summing to 32 s.", "r²SCAN single point with band energies (5 atoms, 180 k-points, bands at 543 k-points): 9 s on 16 vCPUs (AMD EPYC).", "Together these used 8.3 vCPU-minutes."]}}